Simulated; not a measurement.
{"formula": "CdTe", "space_group": "F-43m", "property": "a dopant's or impurity's charge states, levels and formation energy", "of": {"defect": "Ru on Cd's site"}, "series": ["Guests on Cd's site in CdTe (F-43m)", "Ru on Cd's site in different crystals"], "results": {"r²SCAN+rVV10": {"method": {"name": "r²SCAN+rVV10 supercell at one k-point, searched from several starting structures in PBEsol, corrected for its size, and set against HSE06's band edges, with the energies of the states that are stable or nearly so from a larger supercell of 128 atoms at four k-points", "program": "VASP 6.6.1 for the supercells and the alignment of the band edges, and our DFT code for the host's permittivities, gap in HSE06 and competing phases, with our own scripts for the search, the relaxations and the size correction", "known_error": "As it's run here, against 33 measured levels of 4d and 5d metals on a site (21 in Si or Ge), this method was 0.18 eV off on average, or 14% of the gap (35% at worst), and mostly too high, where guessing mid-gap is 26% off. Any that it didn't find in the gap (5) count as at its edge. That passed our mark. The tests of the method as it's run here weren't blind: the calculation, and our rules for which values count, were refined after results on those cases had been seen, though nothing was fitted to them. Formation energies were checked only for 8 interstitial 3d metals in Si, and were 0.43 eV (16%) from measured ones on average, and mostly too low.", "formation_energies": "They are VASP's, all raised by 0.03 eV, which is our DFT code's difference from it on single points at a charge of 0, each with its own elements. That is because VASP's PAW files here are lighter."}, "values": {"host_band_gap_in_HSE06_eV": 1.57, "stable_charges": [2, 1, 0, -1], "transition_levels": [{"charges": "+2/+1", "above_valence_band_eV": 0.32, "below_conduction_band_eV": 1.25}, {"charges": "+1/0", "above_valence_band_eV": 0.71, "below_conduction_band_eV": 0.86}, {"charges": "0/-1", "above_valence_band_eV": 1.08, "below_conduction_band_eV": 0.49}], "formation_energy_with_fermi_level_at_valence_band_top_eV": {"+2": 1.67, "+1": 1.99, "0": 2.7, "-1": 3.79, "-2": 6.17}, "formation_energy_with_fermi_level_in_mid_gap_eV": 2.7, "growth_for_these_energies": {"favours_the_defect": "most", "chemical_potentials_from_elements_at_0_K_eV": {"Ru": 0.0, "Cd": -0.41}, "in_equilibrium_with": ["elemental Ru", "solid RuTe₂ from the Materials Project"]}, "unpaired_electrons": {"+2": 0, "+1": 1, "0": 2, "-1": 3}, "capture_of_a_carrier": {"check_of_the_relaxation_energy": {"method": "r²SCAN+rVV10 in VASP, on its own structures, corrected for each cell's size", "in_the_first_supercell_at_one_k_point_eV": 0.23, "in_128_atoms_with_four_k_points_eV": 0.2}, "charge_before": 1, "captures": "electron", "zero_phonon_line_eV": 0.86, "relaxation_energy_eV": 0.23, "mean_phonon_energy_meV": 14, "huang_rhys_factor": 16.2, "classical_barrier_to_nonradiative_capture_eV": 0.45, "emission_peak_if_radiative_eV": 0.64, "emission_width_at_300_K_eV": 0.26}}, "bader_charges": {"method": "Bader's partition of r²SCAN+rVV10's density in our DFT code, on VASP's structures and spins, in units of e. They are usually much smaller than formal charges.", "by_the_cell's_charge": {"+2": {"guest": 0.16, "atom_that_it_replaces": 0.61, "nearest_neighbours": [{"element": "Te", "count": 4, "mean_charge": -0.34, "in_the_perfect_crystal": -0.61}]}, "+1": {"guest": 0.18, "atom_that_it_replaces": 0.61, "nearest_neighbours": [{"element": "Te", "count": 4, "mean_charge": -0.41, "in_the_perfect_crystal": -0.61}]}, "0": {"guest": 0.17, "atom_that_it_replaces": 0.61, "nearest_neighbours": [{"element": "Te", "count": 4, "mean_charge": -0.48, "in_the_perfect_crystal": -0.61}]}, "−1": {"guest": 0.14, "atom_that_it_replaces": 0.61, "nearest_neighbours": [{"element": "Te", "count": 4, "mean_charge": -0.54, "in_the_perfect_crystal": -0.61}]}}}, "second_code": {"method": "Our DFT code repeated the stable states in r²SCAN+rVV10 as single points on VASP's structures and spins, with its own PAW files and its own energies of the elements. It then searched each for a lower electronic state, with the spin free and the atoms held. The structures, the band edges, any change in a larger supercell and any hydrogen-like estimate are taken from the first calculation, so those aren't checked.", "levels_above_valence_band": {"(+2/+1)": {"VASP_eV": 0.32, "dft_eV": 0.31, "difference_as_percent_of_the_gap": -0.6}, "(+1/0)": {"VASP_eV": 0.71, "dft_eV": 0.71, "difference_as_percent_of_the_gap": -0.4}, "(0/−1)": {"VASP_eV": 1.08, "dft_eV": 1.07, "difference_as_percent_of_the_gap": -1.0}}, "formation_energy_from_the_elements_in_mid_gap": {"VASP_eV": 3.09, "dft_eV": 3.12, "difference_as_percent": 0.8}, "search_by_charge": {"+2": "It found no state more than 0.05 eV lower.", "+1": "It found no state more than 0.05 eV lower.", "0": "It found no state more than 0.05 eV lower.", "−1": "It found no state more than 0.05 eV lower."}}, "g0w0": {"method": "Our DFT code ran G₀W₀ from r²SCAN, without spin–orbit coupling, on the host's own cell, with a k-mesh of 4×4×4, and on the defect's closed shells, with the supercell's 54 sites and one k-point. A closed shell's quasiparticle gives the level with the atoms held, and our own code corrects that for the cell's size, taking its charge as a point. VASP's energy of the relaxation that follows is added where an electron leaves, and subtracted where one arrives. A level that takes several electrons at once is the mean of its steps. These levels weren't converged in the cell's size or checked against measurements, and a d or f level can depend strongly on the functional from which G₀W₀ starts.", "host's_gap_eV": 1.75, "levels": {"(+2/+1)": {"r²SCAN+rVV10's_level_as_percent_of_HSE06's_gap": 21, "G₀W₀'s_level_above_its_valence_band_eV": 0.52, "as_percent_of_its_gap": 30, "steps": [{"from_charge": 2, "to_charge": 1, "G₀W₀'s_level_with_the_atoms_held_eV": 0.6, "r²SCAN+rVV10's_relaxation_energy_eV": 0.23, "change_in_a_larger_supercell_eV": 0.14}]}}}}, "HSE06": {"method": {"name": "HSE06 supercell at one k-point, with the atoms relaxed from where r²SCAN+rVV10 left them after a search in PBEsol, and also from where the other hybrid did, and corrected for its size, with r²SCAN+rVV10's changes of energy in a larger supercell of 128 atoms at four k-points", "program": "Our DFT code, after the semilocal runs in VASP 6.6.1, with our own scripts for the search, the relaxations and the size correction", "known_error": "As it's run here, against 33 measured levels of 4d and 5d metals on a site (21 in Si or Ge), this method was 0.12 eV off on average, or 10% of the gap (32% at worst), and mostly too high, where guessing mid-gap is 26% off. Any that it didn't find in the gap (6) count as at its edge. That passed our mark. The tests of the method as it's run here weren't blind: the calculation, and our rules for which values count, were refined after results on those cases had been seen, though nothing was fitted to them."}, "values": {"host_band_gap_eV": 1.58, "stable_charges": [2, 1, 0, -1], "transition_levels": [{"charges": "+2/+1", "above_valence_band_eV": 0.15, "below_conduction_band_eV": 1.42}, {"charges": "+1/0", "above_valence_band_eV": 0.48, "below_conduction_band_eV": 1.1}, {"charges": "0/-1", "above_valence_band_eV": 0.99, "below_conduction_band_eV": 0.59}], "capture_of_a_carrier": {"charge_before": -1, "captures": "hole", "zero_phonon_line_eV": 0.99, "relaxation_energy_eV": 0.14, "mean_phonon_energy_meV": null, "huang_rhys_factor": null, "classical_barrier_to_nonradiative_capture_eV": null, "emission_peak_if_radiative_eV": 0.85, "emission_width_at_300_K_eV": 0.2}}}, "DD-RSH-CAM": {"method": {"name": "DD-RSH-CAM supercell at one k-point, with the atoms relaxed from where r²SCAN+rVV10 left them after a search in PBEsol, and also from where the other hybrid did, and corrected for its size, with r²SCAN+rVV10's changes of energy in a larger supercell of 128 atoms at four k-points", "program": "Our DFT code, after the semilocal runs in VASP 6.6.1, with our own scripts for the search, the relaxations and the size correction", "known_error": "As it's run here, against 31 measured levels of 4d and 5d metals on a site (21 in Si or Ge), this method was 0.17 eV off on average, or 13% of the gap (32% at worst), and mostly too high, where guessing mid-gap is 25% off. Any that it didn't find in the gap (6) count as at its edge. That passed our mark. It gave no value for 2 more. The tests of the method as it's run here weren't blind: the calculation, and our rules for which values count, were refined after results on those cases had been seen, though nothing was fitted to them."}, "values": {"host_band_gap_eV": 1.96, "stable_charges": [2, 1, 0, -1], "transition_levels": [{"charges": "+2/+1", "above_valence_band_eV": 0.04, "below_conduction_band_eV": 1.92}, {"charges": "+1/0", "above_valence_band_eV": 0.24, "below_conduction_band_eV": 1.72}, {"charges": "0/-1", "above_valence_band_eV": 1.26, "below_conduction_band_eV": 0.7}], "capture_of_a_carrier": {"charge_before": -1, "captures": "hole", "zero_phonon_line_eV": 1.26, "relaxation_energy_eV": 0.14, "mean_phonon_energy_meV": null, "huang_rhys_factor": null, "classical_barrier_to_nonradiative_capture_eV": null, "emission_peak_if_radiative_eV": 1.13, "emission_width_at_300_K_eV": 0.2}}}}, "agreement": "The functionals r²SCAN+rVV10, HSE06 and DD-RSH-CAM agree that this defect can turn positive (a donor level) or negative (an acceptor level), and that it is stable at a charge of +2, +1, 0 and −1. A level counts here however deep it is, and needn't dope the crystal. Of the levels that can be compared, (+1/0) differs most: r²SCAN+rVV10, HSE06 and DD-RSH-CAM put it 45%, 30% and 12% of the way up their gaps, and differ by 33% of the gap. These results aren't independent: the hybrids start from r²SCAN+rVV10's structures and spins, or from each other's, and try no other charge, and r²SCAN+rVV10 takes HSE06's band edges. At a charge of +1 their spins differ, with a net moment of 1 μB in r²SCAN+rVV10, 1 μB in HSE06 and 5 μB in DD-RSH-CAM. At a charge of 0 their spins differ, with a net moment of 2 μB in r²SCAN+rVV10, 4 μB in HSE06 and 4 μB in DD-RSH-CAM.", "formation_energy_from_the_elements_in_mid_gap": {"about": "The guest comes from its element at 0 K, and any atom that it replaces returns to its own, so no compound limits their chemical potentials. The Fermi level is in the middle of HSE06's gap, and each method has its own lowest charge there. The elements have r²SCAN's structures and magnetic orders in each method, but for weak moments and moves worth under 0.05 eV, and any change that r²SCAN found in a larger supercell is added in each. Unless it's noted otherwise, the r²SCAN and rev-vdW-DF2 values are VASP's, shifted by our DFT code's difference from it on single points in r²SCAN. The HSE06 value comes from the same code and supercells as its levels, with no dispersion forces. The rev-vdW-DF2 value comes from single points in VASP on r²SCAN's structures and spins, at each charge within 0.5 eV of the lowest in r²SCAN. HSE06's and rev-vdW-DF2's formation energies haven't been checked against measurements. The charge in mid-gap is 0 in r²SCAN+rVV10, 0 in HSE06, +1 in rev-vdW-DF2. HSE06's value rests on elemental Ru, and a hybrid is poorly suited to a metal with partly filled d bands.", "r²SCAN+rVV10": {"program": "VASP, shifted towards our DFT code", "charge": 0, "energy_eV": 3.12}, "HSE06": {"program": "our DFT code", "charge": 0, "energy_eV": 2.57, "by_charge_with_fermi_level_at_valence_band_top_eV": {"+2": 1.94, "+1": 2.09, "0": 2.57, "−1": 3.56}}, "rev-vdW-DF2": {"program": "VASP, shifted towards our DFT code", "charge": 1, "energy_eV": 3.06}, "agreement": {"on_the_sign": "they agree", "spread_eV": 0.55, "spread_as_percent_of_the_mean_size": 19}}, "explaining_quantities": {"about": "These are for the first supercell, and the charges that came out stable, except those whose energy is only an estimate. Each functional relaxes from the last one's structure, and stops once it's predicted to gain under 8 meV more (16 in r²SCAN, after its first step), so distances may be a few hundredths of an Å off its own minimum, or still the last one's. One k-point can split bonds that should be equal, by as much as 6% for a soft centre in a narrow gap, and so a splitting of that size doesn't show a real distortion. A guest's move off its site may be false too. Orbitals are Kohn–Sham ones at the supercell's one k-point, which misses the band edges, and count from that functional's own valence-band top with no correction for the cell's charge, so they aren't transition levels. The nearest atoms needn't all be bonded.", "host_band_edges_on_r²SCAN+rVV10's_structure_with_the_mean_potentials_aligned": {"r²SCAN+rVV10": {"valence_band_top_eV": 0.0, "conduction_band_bottom_eV": 1.17}, "HSE06": {"valence_band_top_eV": -0.25, "conduction_band_bottom_eV": 1.32}}, "host_static_permittivity_in_r²SCAN_principal_values": [10.4, 10.4, 10.4], "r²SCAN+rVV10": {"moments_and_shares": "within VASP's atomic spheres", "nearest_atoms_of_the_replaced_atom_Å": {"Te": [2.81, 2.82, 2.83, 2.83]}, "by_charge": {"+2": {"nearest_atoms_Å": {"Te": [2.56, 2.56, 2.57, 2.57]}, "guest_off_its_site_Å": 0.08, "largest_move_of_a_host_atom_Å": 0.32, "the_cell's_moment_μB": 0, "highest_filled_orbital": {"eV": -0.18, "percent_on_the_guest": 9}, "lowest_empty_orbital": {"eV": 0.49, "percent_on_the_guest": 59}}, "+1": {"nearest_atoms_Å": {"Te": [2.59, 2.59, 2.6, 2.61]}, "guest_off_its_site_Å": 0.07, "largest_move_of_a_host_atom_Å": 0.28, "the_cell's_moment_μB": 1, "moment_on_the_guest_μB": 0.71, "highest_filled_orbital": {"eV": 0.08, "percent_on_the_guest": 50}, "lowest_empty_orbital": {"eV": 0.72, "percent_on_the_guest": 58}}, "0": {"nearest_atoms_Å": {"Te": [2.61, 2.61, 2.66, 2.66]}, "guest_off_its_site_Å": 0.02, "largest_move_of_a_host_atom_Å": 0.23, "the_cell's_moment_μB": 2, "moment_on_the_guest_μB": 1.48, "highest_filled_orbital": {"eV": 0.45, "percent_on_the_guest": 53}, "lowest_empty_orbital": {"eV": 0.89, "percent_on_the_guest": 56}}, "-1": {"nearest_atoms_Å": {"Te": [2.67, 2.67, 2.67, 2.67]}, "guest_off_its_site_Å": 0.06, "largest_move_of_a_host_atom_Å": 0.18, "the_cell's_moment_μB": 3, "moment_on_the_guest_μB": 2.17, "highest_filled_orbital": {"eV": 0.79, "percent_on_the_guest": 82}, "lowest_empty_orbital": {"eV": 1.94, "percent_on_the_guest": 44}}}}, "HSE06": {"moments_and_shares": "Hirshfeld's and Voronoi's, in our DFT code", "nearest_atoms_of_the_replaced_atom_Å": {"Te": [2.81, 2.82, 2.83, 2.83]}, "by_charge": {"+2": {"nearest_atoms_Å": {"Te": [2.54, 2.54, 2.55, 2.55]}, "guest_off_its_site_Å": 0.08, "largest_move_of_a_host_atom_Å": 0.34, "the_cell's_moment_μB": 0, "highest_filled_orbital": {"eV": -0.22, "percent_on_the_guest": 3}, "lowest_empty_orbital": {"eV": 0.96, "percent_on_the_guest": 42}}, "+1": {"no_atom_moved_in_this_functional": true, "nearest_atoms_Å": {"Te": [2.59, 2.59, 2.6, 2.61]}, "guest_off_its_site_Å": 0.07, "largest_move_of_a_host_atom_Å": 0.28, "the_cell's_moment_μB": 1, "moment_on_the_guest_μB": 0.79, "highest_filled_orbital": {"eV": -0.11, "percent_on_the_guest": 26}, "lowest_empty_orbital": {"eV": 1.12, "percent_on_the_guest": 43}}, "0": {"nearest_atoms_Å": {"Te": [2.72, 2.72, 2.72, 2.72]}, "guest_off_its_site_Å": 0.04, "largest_move_of_a_host_atom_Å": 0.13, "the_cell's_moment_μB": 4, "moment_on_the_guest_μB": 2.94, "highest_filled_orbital": {"eV": 0.12, "percent_on_the_guest": 14}, "lowest_empty_orbital": {"eV": 1.52, "percent_on_the_guest": 72}}, "-1": {"nearest_atoms_Å": {"Te": [2.7, 2.7, 2.7, 2.7]}, "guest_off_its_site_Å": 0.06, "largest_move_of_a_host_atom_Å": 0.15, "the_cell's_moment_μB": 3, "moment_on_the_guest_μB": 2.34, "highest_filled_orbital": {"eV": 0.6, "percent_on_the_guest": 33}, "lowest_empty_orbital": {"eV": 2.53, "percent_on_the_guest": 9}}}}, "DD-RSH-CAM": {"moments_and_shares": "Hirshfeld's and Voronoi's, in our DFT code", "nearest_atoms_of_the_replaced_atom_Å": {"Te": [2.81, 2.82, 2.83, 2.83]}, "by_charge": {"+2": {"nearest_atoms_Å": {"Te": [2.52, 2.52, 2.53, 2.53]}, "guest_off_its_site_Å": 0.08, "largest_move_of_a_host_atom_Å": 0.36, "the_cell's_moment_μB": 0, "highest_filled_orbital": {"eV": -0.23, "percent_on_the_guest": 2}, "lowest_empty_orbital": {"eV": 1.31, "percent_on_the_guest": 41}}, "+1": {"nearest_atoms_Å": {"Te": [2.71, 2.71, 2.73, 2.73]}, "guest_off_its_site_Å": 0.03, "largest_move_of_a_host_atom_Å": 0.13, "the_cell's_moment_μB": 5, "moment_on_the_guest_μB": 3.43, "highest_filled_orbital": {"eV": -0.09, "percent_on_the_guest": 2}, "lowest_empty_orbital": {"eV": 1.51, "percent_on_the_guest": 68}}, "0": {"nearest_atoms_Å": {"Te": [2.75, 2.75, 2.75, 2.75]}, "guest_off_its_site_Å": 0.03, "largest_move_of_a_host_atom_Å": 0.1, "the_cell's_moment_μB": 4, "moment_on_the_guest_μB": 3.16, "highest_filled_orbital": {"eV": 0.01, "percent_on_the_guest": 6}, "lowest_empty_orbital": {"eV": 2.16, "percent_on_the_guest": 70}}, "-1": {"nearest_atoms_Å": {"Te": [2.73, 2.73, 2.73, 2.73]}, "guest_off_its_site_Å": 0.06, "largest_move_of_a_host_atom_Å": 0.13, "the_cell's_moment_μB": 3, "moment_on_the_guest_μB": 2.5, "highest_filled_orbital": {"eV": 0.44, "percent_on_the_guest": 24}, "lowest_empty_orbital": {"eV": 2.96, "percent_on_the_guest": 3}}}}}, "structure": {"host": {"relaxed_in": "r²SCAN+rVV10", "relaxed_by": "our DFT code", "cell": {"a": 6.517}, "sites": [["Cd", "4a", 0, 0, 0], ["Te", "4c", 0.25, 0.25, 0.25]], "starting_structure": "a measured one from the Crystallography Open Database"}, "defect_in_r²SCAN+rVV10": {"supercell_vectors_Å": [[9.775, 0.0, -9.775], [0.0, 9.775, -9.775], [9.775, 9.775, 0.0]], "the_16_nearest_atoms_from_the_guest_by_charge_Å": {"+2": [["Te", 1.45, 1.53, 1.45], ["Te", -1.44, 1.54, -1.44], ["Te", -1.5, -1.42, 1.52], ["Te", 1.53, -1.42, -1.5], ["Cd", -0.02, -3.18, -3.26], ["Cd", -3.26, -3.18, -0.03], ["Cd", 0.05, -3.18, 3.29], ["Cd", 3.29, -3.18, 0.06], ["Cd", -3.25, 0.05, -3.25], ["Cd", 3.26, 0.04, 3.26], ["Cd", -3.27, 0.14, 3.3], ["Cd", 3.3, 0.14, -3.27], ["Cd", 0.07, 3.35, -3.25], ["Cd", -3.25, 3.35, 0.07], ["Cd", -0.05, 3.34, 3.27], ["Cd", 3.27, 3.34, -0.05]], "+1": [["Te", -1.48, -1.53, 1.47], ["Te", 1.47, -1.53, -1.48], ["Te", -1.57, 1.34, -1.57], ["Te", 1.57, 1.36, 1.58], ["Cd", -3.25, 3.15, -0.01], ["Cd", -0.01, 3.15, -3.26], ["Cd", 3.26, 3.16, 0.02], ["Cd", 0.02, 3.16, 3.27], ["Cd", 3.24, -0.01, -3.24], ["Cd", -3.24, -0.01, 3.25], ["Cd", 3.24, -3.26, 0.04], ["Cd", -3.24, -3.27, -0.03], ["Cd", -0.02, -3.27, -3.24], ["Cd", 0.03, -3.27, 3.24], ["Cd", 3.31, -0.09, 3.32], ["Cd", -3.31, -0.1, -3.32]], "0": [["Te", -1.45, -1.59, 1.48], ["Te", 1.47, -1.58, -1.47], ["Te", -1.52, 1.55, -1.54], ["Te", 1.53, 1.55, 1.54], ["Cd", -3.16, 0.01, 3.18], ["Cd", 3.18, 0.01, -3.17], ["Cd", -3.22, 0.06, -3.23], ["Cd", -3.22, -3.24, -0.01], ["Cd", 3.23, 0.06, 3.24], ["Cd", -0.02, -3.24, -3.23], ["Cd", 3.24, -3.24, 0.03], ["Cd", 0.04, -3.25, 3.25], ["Cd", -3.23, 3.27, -0.02], ["Cd", 3.24, 3.27, 0.04], ["Cd", -0.02, 3.28, -3.24], ["Cd", 0.04, 3.28, 3.25]], "-1": [["Te", 1.53, 1.57, 1.53], ["Te", -1.55, -1.51, 1.56], ["Te", 1.56, -1.51, -1.55], ["Te", -1.53, 1.57, -1.53], ["Cd", 0.06, -3.17, -3.23], ["Cd", -3.23, -3.17, 0.05], ["Cd", -0.04, -3.17, 3.24], ["Cd", 3.24, -3.17, -0.04], ["Cd", -3.22, 0.11, -3.21], ["Cd", 3.23, 0.11, 3.22], ["Cd", 3.24, 0.02, -3.22], ["Cd", -3.22, 0.02, 3.24], ["Cd", -0.03, 3.26, -3.2], ["Cd", -3.2, 3.27, -0.03], ["Cd", 0.05, 3.26, 3.21], ["Cd", 3.22, 3.26, 0.05]]}}}, "notes": {"on all the methods": ["Charges from +2 to −4 were calculated, in a supercell of 54 atoms whose images lie 13.8 Å apart. There, at one mean-value k-point, away from Γ, VASP relaxed 45 defect structures with PBEsol, and then, with r²SCAN+rVV10, the best at each charge that the defect held. A relaxation stops, often at its first step in the second functional, once it is predicted to gain under 4 meV more in the first or 8 meV in the second (16 after its first step), and that gain is counted. One that runs out of steps may have up to 50 meV left. The size correction (after Kumagai and Oba) uses a static permittivity of 10.4. Of the structures in PBEsol, 16 began from random distortions, at charges of +2, +1, 0 and −1. Where PBEsol left other forms near the best there, the lowest few were relaxed in r²SCAN+rVV10 too. That stage found no clearly lower state that is counted.", "An electron that might trap itself beside it wasn't sought.", "Only the nearest neighbours are listed, so longer bonds may be left out.", "Every value leaves out spin–orbit coupling, which in r²SCAN+rVV10 narrows the host's gap by 0.26 eV (22%).", "The host was relaxed with its symmetry kept. On a coarser k-mesh that both codes took, VASP's gap with the supercell's PAW files differs from our DFT code's in HSE06 by −0.092 eV (−5.8%), and in DD-RSH-CAM by −0.060 eV (−3.1%). The conduction-band bottom is set by our DFT code's gap, so depths below it from VASP's cells would change by as much against VASP's own.", "DD-RSH-CAM's share of exact exchange comes from the electronic permittivity in r²SCAN, and wasn't made self-consistent. Fitted to the screening in the random-phase approximation on r²SCAN's bands, its inverse range is 1.14 Å⁻¹.", "The search can still miss a lower structure. In 91 settled defects of a random sample, twelve further random starting structures at each charge that they held lowered the least energy at some Fermi level by over 0.1 eV in 11, in r²SCAN's first supercell. The median of those falls was 0.4 eV (17% of the gap), and the largest 1.9 eV. Counting unstable charges too, 27 of 424 states fell by over 0.1 eV. This record's values include no such further random structures.", "To scale any error here, 0.1 eV is 6.3% of this crystal's gap in HSE06. The tests and other runs of ours that the methods' notes cite mostly used earlier builds of the programs."], "on r²SCAN+rVV10": ["Aligned by the mean electrostatic potential, HSE06's valence-band top lies 0.25 eV below r²SCAN+rVV10's, and its conduction-band bottom 0.15 eV above r²SCAN+rVV10's, whose gap is 1.17 eV with the supercell's settings. Unless it is said below, a deep level stays put while those edges move, so its depth changes by that edge's shift.", "With r²SCAN+rVV10, VASP also relaxed the states that are stable or nearly so in a larger supercell, of 128 atoms whose images lie 18.4 Å apart, and corrected them likewise. That changed their energies by −0.06 eV at +2, +0.08 eV at +1, +0.10 eV at 0 and −0.01 eV at −1. In that cell they and the perfect crystal were last relaxed with four k-points in place of one, which by itself changed their energies by up to 0.07 eV. The results include those changes, while the structures and the relaxation that follows a capture are the first cell's. Any other charge takes the change of the nearest one that was repeated. Counting from the valence-band top, the first cell alone gave (+2/+1) at 0.18 eV; (+1/0) at 0.69 eV; (0/−1) at 1.19 eV. A still larger cell might move (+2/+1), (0/−1) and the formation energy by up to as much again, either way.", "At a charge of 0, with two unpaired electrons and 86% of the atoms' spin on one Ru, it has 4 Te at 2.61 to 2.66 Å, where Cd had 4 Te at 2.82 Å. At a charge of −1, with three unpaired electrons and 88% of the atoms' spin on one Ru, it has 4 Te at 2.67 Å, where Cd had 4 Te at 2.82 Å. At a charge of +1, with one unpaired electron and 84% of the atoms' spin on one Ru, it has 4 Te at 2.60 Å, where Cd had 4 Te at 2.82 Å. At a charge of +2, it has 4 Te at 2.56 Å, where Cd had 4 Te at 2.82 Å.", "At a charge of +1 the defect can capture an electron from the conduction-band bottom, which frees 0.86 eV. The atoms then move, by 5.4 amu^½ Å in mass-weighted distance, and give 0.23 eV to phonons, so the emission peaks at 0.64 eV. Of that relaxation, 0.06 eV is the correction for the cell's size, mostly for the ions' polarisation beyond it. The motion and its forces are only those within the cell. By the forces that set off that motion, the phonons' mean energy is 14 meV, and so the Huang–Rhys factor is 16. That makes the band 0.13 eV wide at half its height in the cold, and 0.26 eV at 300 K. The two states' parabolas cross 0.45 eV up, which is the classical barrier to capture without light. Any error in HSE06's gap passes into these energies. Stiff modes rule the phonons' mean energy, so the Huang–Rhys factor is a lower bound. This isn't the light of a transition within Ru's own d or f shells, which wasn't calculated. In our tests of an earlier version of this method in GaN, emission peaks were 0.15 to 0.9 eV too low, or 4 to 26% of its gap.", "Where Ru has a partly filled d or f shell, its levels are less sure, since r²SCAN misplaces such a shell.", "With the Fermi level at the valence-band top, the formation energy is 9.14 eV at a charge of −3 and 12.45 eV at −4. By these runs those charges are never stable, and in a larger cell the defect may not keep them.", "The chemical potentials rest on energies at 0 K in r²SCAN+rVV10, by our DFT code, of the elements, the host and any competing phases, each relaxed within its symmetry and searched for lower magnetic states in small cells. Those phases were picked from lists of known and predicted crystals by earlier calculations and learned potentials' estimates, so one may have been missed. Unmeasured cells that seem to be only the host with a little of the guest weren't counted."], "on HSE06": ["Our DFT code then relaxed the perfect cell and eleven of the defect's structures in HSE06, on the same lattice but without dispersion forces. The perfect cell's atoms hardly moved. The valence-band top is the perfect cell's highest level, moved by HSE06's step from its k-point to the true top, and the gap of 1.6 eV is HSE06's by our DFT code.", "At each structure's end our DFT code searched for a lower electronic state, with the net spin free. The atoms were held in that search, so it can miss a state that is lower only once they have moved. For the states that count it found none more than 0.03 eV lower.", "At a charge of +1 the defect was also relaxed from the structure and spin that it has in DD-RSH-CAM, which gave no clearly lower state that it holds tightly. At a charge of 0 the defect was also relaxed from the structure and spin that it has in DD-RSH-CAM, which gave the state that counts, whose gain on relaxing is from there.", "With r²SCAN+rVV10, VASP also relaxed the states that are stable or nearly so in a larger supercell, of 128 atoms whose images lie 18.4 Å apart, and corrected them likewise. That changed their energies by −0.06 eV at +2, +0.08 eV at +1, +0.10 eV at 0 and −0.01 eV at −1. In that cell they and the perfect crystal were last relaxed with four k-points in place of one, which by itself changed their energies by up to 0.07 eV. HSE06 wasn't run in that cell, and its energies at those charges are given the same changes. A still larger cell might move a level by up to as much again, either way. Any other charge takes the change of the nearest one that was repeated.", "As the Fermi level rises through the gap, the defect's charge goes from +2 to +1, then 0, then −1. (+2/+1) lies 0.15 eV above the valence-band top and 1.42 eV below the conduction-band bottom. (+1/0) lies 0.48 eV above the valence-band top and 1.10 eV below the conduction-band bottom. (0/−1) lies 0.99 eV above the valence-band top and 0.59 eV below the conduction-band bottom.", "Counting from the valence-band top, the study from r²SCAN+rVV10's energies, in the same gap, has (+2/+1) at 0.32 eV; (+1/0) at 0.71 eV; (0/−1) at 1.08 eV.", "At a charge of 0, with four unpaired electrons and 74% of the atoms' spin on one Ru, it has 4 Te at 2.72 Å, where Cd had 4 Te at 2.82 Å. At a charge of +1, with one unpaired electron and 76% of the atoms' spin on one Ru, it has 4 Te at 2.60 Å, where Cd had 4 Te at 2.82 Å. At a charge of −1, with three unpaired electrons and 78% of the atoms' spin on one Ru, it has 4 Te at 2.70 Å, where Cd had 4 Te at 2.82 Å. At a charge of +2, it has 4 Te at 2.54 Å, where Cd had 4 Te at 2.82 Å.", "The defect's own relaxation in HSE06 gained 0.01 eV at +2, 0.00 eV at +1, 0.02 eV at 0, 0.01 eV at −1, 0.01 eV at −2, 0.05 eV at −3 and 0.01 eV at −4.", "At a charge of −1 the defect can capture a hole from the valence-band top, which frees 0.99 eV. The atoms then move, by 2.5 amu^½ Å in mass-weighted distance, and give 0.14 eV to phonons, so the emission peaks at 0.85 eV. Of that relaxation, 0.06 eV is the correction for the cell's size, mostly for the ions' polarisation beyond it. The motion and its forces are only those within the cell. They relax too little within the cell for the phonons' energy to be told from noise, but by a classical estimate the band is 0.20 eV wide at half its height at 300 K. As it came, that energy is 15 meV, for a Huang–Rhys factor of 8.8, which is only for information. The two states' parabolas cross 1.3 eV up, which is the classical barrier to capture without light. Any error in HSE06's gap passes into these energies. This isn't the light of a transition within Ru's own d or f shells, which wasn't calculated. With so little relaxation the barrier can't be told from noise either. This hybrid's light, as it's calculated here, wasn't checked against measurement. This capture's relaxation rests on one k-point in the first supercell, and has no usable check on more. ", "Where Ru has a partly filled d or f shell, its levels are less sure, since its starting structures and spins come from semilocal functionals, and a hybrid too can misplace such a shell. That near the valence-band top, and at so high a charge, (+2/+1) may not lie in the gap at all, given the error of the correction for the cell's size."], "on DD-RSH-CAM": ["Our DFT code then relaxed the perfect cell and ten of the defect's structures in DD-RSH-CAM, on the same lattice but without dispersion forces. The perfect cell's atoms hardly moved. The valence-band top is the perfect cell's highest level, moved by DD-RSH-CAM's step from its k-point to the true top, and the gap of 2.0 eV is DD-RSH-CAM's by our DFT code. DD-RSH-CAM's share of exact exchange falls from 100% at short range to 13% at long range, which is the inverse of the crystal's electronic permittivity, and is half way between at 0.4 Å.", "At each structure's end our DFT code searched for a lower electronic state, with the net spin free. The atoms were held in that search, so it can miss a state that is lower only once they have moved. At a charge of +1 the state that counts is that search's, with five unpaired electrons, and lies 0.10 eV below the state with three unpaired electrons from which the search began, which is part of its gain on relaxing. At a charge of 0 the state that counts is that search's, with four unpaired electrons, and lies 0.34 eV below the state with two unpaired electrons from which the search began, which is part of its gain on relaxing. At a charge of −4 it found a state 0.06 eV lower, with a net moment of 0.0 μB, which isn't counted, since a carrier is in a band or a wide orbital there, which gains too much by exchange with itself in so small a cell.", "At a charge of 0 the defect was also relaxed from the structure and spin that it has in HSE06, which gave no clearly lower state that it holds tightly.", "With r²SCAN+rVV10, VASP also relaxed the states that are stable or nearly so in a larger supercell, of 128 atoms whose images lie 18.4 Å apart, and corrected them likewise. That changed their energies by −0.06 eV at +2, +0.08 eV at +1, +0.10 eV at 0 and −0.01 eV at −1. In that cell they and the perfect crystal were last relaxed with four k-points in place of one, which by itself changed their energies by up to 0.07 eV. DD-RSH-CAM wasn't run in that cell, and its energies at those charges are given the same changes. A still larger cell might move a level by up to as much again, either way. Any other charge takes the change of the nearest one that was repeated.", "As the Fermi level rises through the gap, the defect's charge goes from +2 to +1, then 0, then −1. (+2/+1) lies 0.04 eV above the valence-band top and 1.92 eV below the conduction-band bottom. (+1/0) lies 0.24 eV above the valence-band top and 1.72 eV below the conduction-band bottom. (0/−1) lies 1.26 eV above the valence-band top and 0.70 eV below the conduction-band bottom.", "Counting from the valence-band top, the study from r²SCAN+rVV10's energies, in HSE06's gap of 1.6 eV, has (+2/+1) at 0.32 eV; (+1/0) at 0.71 eV; (0/−1) at 1.08 eV. That puts (+2/+1) 1.25 eV, (+1/0) 0.86 eV and (0/−1) 0.49 eV below HSE06's conduction-band bottom.", "At a charge of 0, with four unpaired electrons and 79% of the atoms' spin on one Ru, it has 4 Te at 2.75 Å, where Cd had 4 Te at 2.82 Å. At a charge of +1, with five unpaired electrons and 69% of the atoms' spin on one Ru, it has 4 Te at 2.72 Å, where Cd had 4 Te at 2.82 Å. At a charge of −1, with three unpaired electrons and 83% of the atoms' spin on one Ru, it has 4 Te at 2.73 Å, where Cd had 4 Te at 2.82 Å. At a charge of +2, it has 4 Te at 2.53 Å, where Cd had 4 Te at 2.82 Å.", "In DD-RSH-CAM some of the charge is in a band at a charge of −3, so that state is left out.", "The defect's own relaxation in DD-RSH-CAM gained 0.02 eV at +2, 0.14 eV at +1, 0.36 eV at 0, 0.03 eV at −1, 0.02 eV at −2 and 0.02 eV at −4.", "At a charge of −1 the defect can capture a hole from the valence-band top, which frees 1.26 eV. The atoms then move, by 2.9 amu^½ Å in mass-weighted distance, and give 0.14 eV to phonons, so the emission peaks at 1.13 eV. Of that relaxation, 0.06 eV is the correction for the cell's size, mostly for the ions' polarisation beyond it. The motion and its forces are only those within the cell. They relax too little within the cell for the phonons' energy to be told from noise, but by a classical estimate the band is 0.20 eV wide at half its height at 300 K. As it came, that energy is 16 meV, for a Huang–Rhys factor of 8.2, which is only for information. The two states' parabolas cross 2.3 eV up, which is the classical barrier to capture without light. Any error in DD-RSH-CAM's gap passes into these energies. This isn't the light of a transition within Ru's own d or f shells, which wasn't calculated. With so little relaxation the barrier can't be told from noise either. This hybrid's light, as it's calculated here, wasn't checked against measurement. This capture's relaxation rests on one k-point in the first supercell, and has no usable check on more. ", "Where Ru has a partly filled d or f shell, its levels are less sure, since its starting structures and spins come from semilocal functionals, and a hybrid too can misplace such a shell. That near the valence-band top, and at so high a charge, (+2/+1) may not lie in the gap at all, given the error of the correction for the cell's size.", "The charge +1 is stable by only 0.10 eV, which is within this method's error, so it may not be stable at all."]}, "run_times": ["HSE06 single point, with a search for lower states, in our DFT code (54 atoms): 20 s on one H200.", "HSE06 relaxation, with a search for lower states, in our DFT code (54 atoms): 15 s on one H200.", "HSE06 band edges of the host in our DFT code (2 atoms): 6 s on 16 vCPUs (AMD EPYC).", "HSE06 relaxation, with a search for lower states, in our DFT code, 11 runs (54 atoms): 1,224 to 14,570 s each on 8 vCPUs (AMD EPYC, Intel Xeon).", "DD-RSH-CAM single point, with a search for lower states, in our DFT code (54 atoms): 27 s on one H200.", "DD-RSH-CAM relaxation, with a search for lower states, in our DFT code (54 atoms): 17 s on one H200.", "DD-RSH-CAM band edges of the host in our DFT code (2 atoms): 8 s on 16 vCPUs (AMD EPYC).", "DD-RSH-CAM relaxation, with a search for lower states, in our DFT code, 10 runs (54 atoms): 2,734 to 8,845 s each on 8 vCPUs (AMD EPYC, Intel Xeon).", "HSE06 single point, with a search for lower states, in our DFT code (54 atoms): 2,616 s on 8 vCPUs (Intel Xeon).", "DD-RSH-CAM single point, with a search for lower states, in our DFT code (54 atoms): 3,022 s on 8 vCPUs (Intel Xeon).", "HSE06 single point of a reference in our DFT code, 2 runs (2 atoms): 22 to 35 s each on 8 vCPUs (AMD EPYC).", "r²SCAN+rVV10 single point, with a search for lower states, in our DFT code, 5 runs (54 atoms): 64 to 604 s each on 8 vCPUs (AMD EPYC, Intel Xeon).", "r²SCAN+rVV10 single point of a reference in our DFT code, 2 runs (2 atoms): 4 s each on 8 vCPUs (AMD EPYC).", "G₀W₀ of the host in our DFT code (2 atoms): 11 s on 16 vCPUs (AMD EPYC).", "G₀W₀ of a doped supercell in our DFT code (54 atoms): 609 s on 16 vCPUs (Intel Xeon)."]}